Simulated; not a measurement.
{"formula": "CsYHgSe3", "space_group": "Cmcm", "property": "relaxed structure and ground state", "method": {"name": "SCAN", "program": "VASP 6.6.1", "in_general": "The crystal is relaxed with density functional theory in VASP, a plane-wave PAW code, using SCAN, a meta-GGA functional, with spin. DFT starts from a learned potential's guess (PET-MAD or PET-OMat) where that lies near the starting structure, and from the starting structure too where the guess goes far. A few collinear magnetic orders are tried wherever a moment survives, and the relaxation keeps the starting symmetry unless such an order lowers it. All this is at 0 K, for perfectly ordered crystals, without zero-point energy, spin–orbit coupling, a Hubbard U or long-range dispersion forces. VASP gives the energies, forces and stresses, and our own optimiser moves the atoms and the cell, with the stress corrected for the finite cutoff."}, "values": {"volume_Å3_per_atom": 31.52, "density_g_per_cm3": 5.79, "formation_energy_eV_per_atom": -1.424, "band_gap_eV": 1.75, "least_direct_gap_eV": 1.75, "magnetic_order": "none"}, "structure": {"cell": {"a": 4.251, "b": 16.078, "c": 11.069}, "sites": [["Cs", "4c", 0, 0.2563, 0.25], ["Y", "4a", 0, 0, 0], ["Hg", "4c", 0, 0.5493, 0.25], ["Se", "4c", 0, 0.9414, 0.25], ["Se", "8f", 0, 0.3799, 0.5409]], "relaxed_in": "SCAN", "starting_structure": "a measured one from the Crystallography Open Database", "before_relaxation": {"space_group": "Cmcm", "cell": {"a": 4.223, "b": 15.839, "c": 10.997}, "sites": [["Cs", "4c", 0, 0.2563, 0.25], ["Y", "4a", 0, 0, 0], ["Hg", "4c", 0, 0.5472, 0.25], ["Se", "4c", 0, 0.9399, 0.25], ["Se", "8f", 0, 0.3784, 0.5416]]}}, "measured": ["Measured at 153 K: a = 4.223 Å, b = 15.839 Å and c = 10.997 Å (Mitchell et al., Inorganic Chemistry, 2003; COD 4313795). The relaxed volume is 2.9% larger. In the measured cell, the relaxed fractional coordinates put every atom within 0.04 Å of its measured place."], "notes_on_the_results": {"notes": ["Relaxed CsYHgSe₃: space group Cmcm, 12 atoms in the primitive cell, 31.52 Å³ per atom, 5.79 g/cm³", "Neighbours: Cs has 8 Se (2 at 3.66, 2 at 3.78 and 4 at 3.83 Å). Y has 6 Se (4 at 2.91 and 2 at 2.92 Å) [YSe₆ octahedron, angles 86 to 94°]. Hg has 4 Se (2 at 2.58 and 2 at 2.74 Å) [HgSe₄ tetrahedron, angles 102 to 128°]. Se1 has 2 Hg at 2.74 Å, 2 Y at 2.92 Å and 2 Cs at 3.66 Å. Se2 has 1 Hg at 2.58 Å, 2 Y at 2.91 Å and 3 Cs (1 at 3.78 and 2 at 3.83 Å). The shortest Y–Hg distance is 3.58 Å and Cs–Hg 3.95 Å.", "Formation energy: −1.424 eV per atom, from bcc Cs (space group Im-3m), hcp Y (space group P6_3/mmc, ferromagnetic in SCAN, unlike the real metal), simple cubic Hg (space group Pm-3m; SCAN puts this form 1 meV per atom lower than α-Hg) and trigonal Se (space group P3_121).", "Magnetism: no moments survive from a start with parallel spins.", "Band gap (SCAN): 1.75 eV, direct, at Γ."]}, "run_times": {"this_calculation": ["VASP, SCAN single point (12 atoms, 20 k-points, spin-polarised, light settings): 6.7 min on 4 vCPUs (AMD EPYC).", "VASP, SCAN single point (12 atoms, 81 k-points): 1.7 min on 16 vCPUs (AMD EPYC).", "The learned potential PET-OMat, finite-difference Hessian to precondition DFT's relaxation (12 atoms): 10 s on 4 vCPUs (AMD EPYC).", "VASP, SCAN relaxation (12 atoms, 20 k-points, 3 steps): 4.4 min on 16 vCPUs (Intel Xeon).", "VASP, SCAN single point with band energies (12 atoms, 24 k-points, bands at 53 k-points): 13 min on 16 vCPUs (AMD EPYC).", "Together these used 5.5 vCPU-hours."]}}